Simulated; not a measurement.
{"film": "amorphous In–Ga–Zn oxide (In:Ga:Zn = 1:3:6)", "defect": "one added O", "series": "Added O atoms in amorphous In–Ga–Zn oxide (In:Ga:Zn = 1:3:6), from site to site", "method": "Plane-wave PAW DFT in our DFT code, at the one k-point (¼, ¼, ¼) and at the film's own fixed lattice. r²SCAN found the structures, with the middle of a smooth cutoff at 330 eV in the searches and then at 540 eV. HSE06, DD-PBE0 and HISS are single points at those structures, at 510 eV. DD-PBE0 has 1/ε∞ = 0.288 of exact exchange, by the film's calculated ε∞, and HISS is a double range-separated hybrid. An even number of electrons was relaxed without spin, and then tested for a lower magnetic state in r²SCAN, but in the hybrids only at a peroxide's saddles with a narrow gap. \"HSE06, relaxed\" is no single point, but has each structure converged again in HSE06. At each charge DFT relaxed starting structures about the site. Where a first round of those gave a form of the wanted sort, with an even number of electrons, a learned potential proposed more. The lowest form of that sort was taken, which needn't be the lowest in the cell. Where hops were searched, it then settled, step by step, into any lower minimum that it reaches with its charge kept, either over less than 0.2 eV or, if that minimum is no hop away, by a way no higher than its lowest hop. The film wasn't annealed about it. At −2 the added O is an oxide ion like the rest, and is taken to be the one that is left over when all O are matched to the perfect film's sites by the least movement. At 0 two O are bonded, as a peroxide. The first starts lay within about 3.5 Å of the chosen O, and were followed wherever they relaxed to. The charge −1, which has one hole within 4.2 Å of the added O, was searched from their forms. A single hole counts as trapped if two atoms have at least 0.45 of its spin in r²SCAN, by Hirshfeld's moments. r²SCAN tends to spread a hole, and to distort the film too little about it. It may find none where a hybrid would, and the hybrids' single points may bind one too weakly. That, or a missed form, would make the correlation energy U too low. So a hole was also relaxed in HSE06 directly, with the metals pushed back from one O near the defect, and the spin set there. It began from r²SCAN's lowest minimum, or from the form with no hole, and r²SCAN's starts may include its result. In \"HSE06, relaxed\", levels and comparisons between sites take the lower of the two forms, unless that hole went over 4.2 Å away. Where it's over 0.1 eV the lower, those comparisons leave out the other methods' values that involve this charge, as a film's means always do. They leave out those values in every method where HSE06's hole didn't stay at the defect, and r²SCAN's lies over 0.2 eV above one that spread or went elsewhere. A formation energy has the Fermi level at the same method's conduction edge, counts O from ½O₂ at rest, and has Kumagai and Oba's correction for a charge's images. A level (q/q′) is the Fermi level at which those charges' lowest forms tie. Unless they say otherwise, levels are counted from the same method's conduction edge in the perfect cell, with its atoms at rest, so a positive one is in the band. The valence edge is that cell's highest filled level, and a level under it means that the holes would rather be in the band. Two charges' forms may lie at different places, and what is calculated from both then includes the energy of that move. The edges are from a 2×2×2 mesh through Γ. Electrons that spread over more than a quarter of the atoms are the band's, and give no value. Atoms' charges and spins, lengths and harmonic wavenumbers are r²SCAN's, the last with all but the defect's own atoms held. A free energy adds the ideal gases, those atoms' modes and an O₂'s spin states, less the chosen O's three modes for each O of the film that those atoms include or replace, and no other change in the film's vibrations or edges. To see whether the glass itself had relaxed, each of r²SCAN's forms was undone and relaxed, which can miss a gain. A form one hop away wasn't, and may include one. It's the end of a hop that was recorded, and others may end lower. In, Ga and Zn count as bonded to O, F or N within 2.65, 2.35 and 2.5 Å, and to Cl within 0.35 more. Two anions are bonded within 2.1 Å, or 2.3 with Cl. A metal's count of O leaves out an added O₂. Its bond to O is broken or made if it passes that length by 0.15 Å on both sides. Coordinates are in Å from the middle of the defect's anions, or from the O that has most of a lone hole, as are a form's distances to the chosen site and to other forms. The film's change leaves out any atom that is added or taken out, with its bonds.", "film's_making": "The film is modelled by 8 cubic, periodic and stoichiometric cells of 154 atoms, with no surface and no hydrogen of their own. A learned potential cooled each from a melt, at 10 K/ps from 1,900 to 700 K, at no pressure. r²SCAN relaxed the cells to zero pressure, though a cube keeps a shear stress of about 1 GPa, and aged them: it put a vacancy (neutral, and +2) or a proton at each O, or a hydride beside each metal atom, relaxed, undid that and relaxed again, and kept any form that was over 0.04 eV lower with no O–O or metal–metal bond. A wider search can still find lower ones. A sputtered or ALD film isn't made so, and its structure may differ.", "known_errors": "At 30 sites of ten such defects in three compositions, r²SCAN's search was repeated with up to twice the starts and other random shakes. Of their 55 forms, 51 kept their energy within 0.05 eV. The other four differed by 0.3 to 0.5 eV (20 to 35% of r²SCAN's mean gap), two each way, so a search can miss a lower form. In cells four times as large, relaxed again in r²SCAN at the lower cutoff and with no new search, 55 formation energies moved by 0.13 eV, and 39 levels by 0.12 (root mean squares; both about 9% of that gap). Those of charged added O, of two holes and of two trapped electrons moved by up to 0.5. At the same structures, 16 r²SCAN levels differed in VASP by 0.04 eV, and 47 formation energies by 0.08 (root mean squares; 3 and 6% of that gap). From each method's conduction edge, 27 two-electron levels of added O, and of N, F or Cl in an O's place, lay on average 0.60 eV higher in r²SCAN than in the RPA with G₀W₀'s edge, and 0.42 higher in HSE06 (20 and 14% of G₀W₀'s gap). DD-PBE0's and HISS's differed from the RPA's by 2 and 4% of it (root mean squares).", "lab_check": "No energy or level of this defect in an amorphous film was compared with a measurement, so those and their trends with composition are unchecked. We found no sound measured energy of a peroxide of In, Ga or Zn. In crystals, the enthalpies of making Li₂O₂, SrO₂ and BaO₂ from their metals' oxides and O₂ were compared with measured ones, at 298 K and with r²SCAN's harmonic modes. HSE06's were too high by 0.29 eV for each added O (a root mean square; 49% of their size), which misses our bar of 0.2 eV, DD-PBE0's by 49%, HISS's by 41% and r²SCAN's by 27%. HSE06's changes between metals were off by 17% of the measured changes, within our bar of 50%. HSE06's gap of amorphous InGaZnO₄ is 21% under measured ones, and DD-PBE0's and HISS's are 8 to 9% over.", "cell": {"atoms": "In7 Ga21 Zn42 O84", "side_Å": 12.43, "film's_density_g/cm³": 5.44}, "site": "cell 6, site 73, an O that was chosen at random, apart from its cell's others", "cell's_gap_eV": {"r²SCAN": 1.45, "HSE06": 2.62, "DD-PBE0": 3.69, "HISS": 3.51, "HSE06, relaxed": 2.67}, "calculated_static_permittivity_in_the_correction": 11.7, "charges": [{"charge": "0", "starting_structures": "51", "it_is": "a peroxide ion", "bonds": ["O–O at 1.477 Å"], "its_anions": [{"atom": "O", "its_metals_(and_how_many_O_each_has)": "Ga at 1.88 Å (4 O), Zn at 2.04 Å (5 O)", "Bader_charge_e": -0.74}, {"atom": "O", "its_metals_(and_how_many_O_each_has)": "Ga at 1.99 Å (5 O), Zn at 2.00 Å (4 O)", "Bader_charge_e": -0.71}], "from_the_chosen_site_Å": 0.14, "film's_change": {"furthest_move": "O by 0.63 Å", "move_over_0.5_Å": "1 O and 1 In", "bonds_broken": "1 In–O and 1 Ga–O", "bonds_made": "1 In–O"}, "its_own_atoms'_wavenumbers_cm⁻¹": [899, 577, 508, 295, 241, 224], "to_add_for_a_free_energy_eV": {"against": "0.2 bar of O₂"}}, {"charge": "−1", "starting_structures": "7, of which 6 spread the hole over many atoms", "its_anions": [{"atom": "O", "its_metals_(and_how_many_O_each_has)": "Ga at 1.88 Å (5 O), Zn at 2.00 Å (5 O), Zn at 2.00 Å (5 O)", "Bader_charge_e": -1.08, "spin": 0.39}], "atoms_with_at_least_0.1_of_the_hole's_spin": [{"atom": "O", "its_metals_(and_how_many_O_each_has)": "Ga at 1.88 Å (5 O), Zn at 2.00 Å (5 O), Zn at 2.00 Å (5 O)", "Bader_charge_e": -1.08, "spin": 0.39, "is_the_defect's_own_atom": true}, {"atom": "O", "its_metals_(and_how_many_O_each_has)": "Ga at 1.82 Å (4 O), Zn at 1.96 Å (4 O), Zn at 2.00 Å (5 O)", "Bader_charge_e": -1.19, "spin": 0.2, "from_the_first_Å": 2.47, "is_the_defect's_own_atom": false}, {"atom": "O", "Bader_charge_e": -1.22, "spin": 0.17, "from_the_first_Å": 2.52, "is_the_defect's_own_atom": false}], "from_the_chosen_site_Å": 1.71, "film's_change": {"furthest_move": "O by 0.78 Å", "move_over_0.5_Å": "2 O, 1 In and 1 Ga", "bonds_broken": "1 In–O and 1 Ga–O", "bonds_made": "1 In–O and 1 Zn–O"}, "of_which_the_images'_correction_in_r²SCAN_eV": 0.12, "the_hole_as_it_relaxed_in_HSE06_directly,_with_that_method's_lengths_and_spins": {"its_anions": [{"atom": "O", "its_metals_(and_how_many_O_each_has)": "Zn at 1.93 Å (5 O), Ga at 2.00 Å (5 O), Zn at 2.10 Å (6 O), Zn at 2.23 Å (5 O)", "spin": 0.26}], "atoms_with_at_least_0.1_of_the_hole's_spin": [{"atom": "O", "its_metals_(and_how_many_O_each_has)": "Zn at 1.96 Å (4 O), Zn at 1.99 Å (5 O), Zn at 2.03 Å (4 O), Zn at 2.08 Å (5 O)", "spin": 0.39, "is_the_defect's_own_atom": false}, {"atom": "O", "its_metals_(and_how_many_O_each_has)": "Zn at 1.93 Å (5 O), Ga at 2.00 Å (5 O), Zn at 2.10 Å (6 O), Zn at 2.23 Å (5 O)", "spin": 0.26, "from_the_first_Å": 2.55, "is_the_defect's_own_atom": true}, {"atom": "Zn", "spin": 0.1, "from_the_first_Å": 1.99, "is_the_defect's_own_atom": false}], "from_the_chosen_site_Å": 2.99, "from_the_other_charges'_forms_Å": {"0": 3.0, "−2": 0.1}, "film's_change": {"furthest_move": "Ga by 0.84 Å", "move_over_0.5_Å": "1 Ga, 2 O and 1 In", "bonds_broken": "1 In–O and 1 Ga–O", "bonds_made": "1 In–O, 1 Ga–O and 1 Zn–O"}}}, {"charge": "−2", "starting_structures": "39", "it_is": "an oxide ion", "its_anions": [{"atom": "O", "its_metals_(and_how_many_O_each_has)": "Ga at 1.93 Å (5 O), Zn at 2.02 Å (6 O), Zn at 2.03 Å (5 O), Zn at 2.22 Å (5 O)", "Bader_charge_e": -1.32}], "from_the_chosen_site_Å": 3.04, "film's_change": {"furthest_move": "Ga by 0.84 Å", "move_over_0.5_Å": "1 Ga, 2 O and 1 In", "bonds_broken": "1 In–O and 1 Ga–O", "bonds_made": "1 In–O, 1 Ga–O and 2 Zn–O"}, "its_own_atoms'_wavenumbers_cm⁻¹": [496, 480, 332], "highest_filled_Kohn–Sham_level,_where_it's_over_the_valence_edge_and_lies_at_the_defect,_from_the_conduction_edge_eV": {"r²SCAN": -0.86, "HSE06": -2.03, "DD-PBE0": -3.1, "HISS": -2.93, "HSE06, relaxed": -2.08}, "of_which_the_images'_correction_in_r²SCAN_eV": 0.45, "to_add_for_a_free_energy_eV": {"against": "0.2 bar of O₂", "100 °C": 0.39}}], "between_the_charges'_forms_in_r²SCAN_Å": {"0 and −1": 1.6, "0 and −2": 3.1, "−1 and −2": 4.1}, "levels_from_the_conduction_edge_eV": {"(0/−1)": {"r²SCAN": -0.66, "HSE06": -0.46, "DD-PBE0": -0.85, "HISS": -0.64, "HSE06, relaxed": -0.58}}, "those_levels_over_the_valence_edge_eV": {"(0/−1)": {"r²SCAN": 0.79, "HSE06": 2.16, "DD-PBE0": 2.84, "HISS": 2.88, "HSE06, relaxed": 2.09}}, "stablest_of_these_charges_at_the_conduction_edge,_before_any_hop": {"r²SCAN": "−2", "HSE06": "−2", "DD-PBE0": "−2", "HISS": "−2", "HSE06, relaxed": "−2"}, "those_methods_agree_on_it": true, "notes": ["At charge −1, r²SCAN's search also reached a form that is 0.19 eV lower, but isn't counted, as it spreads its hole over many atoms."], "note_on_the_runs": "A run of rough relaxations has up to four, with the time of all and the steps of the longest.", "run_times": ["rough r²SCAN relaxations of a search, in our DFT code, 34 runs (154 to 155 atoms): 115 to 784 s each on 4 vCPUs (AMD EPYC, Intel Xeon).", "relaxations with a learned potential, and not DFT, 2 runs (155 atoms): 4 to 5 s each on one shared H100.", "r²SCAN relaxation and single point, in our DFT code, 5 runs (154 to 155 atoms): 198 to 419 s each on 8 vCPUs (AMD EPYC, AMD EPYC 9755).", "single points in HSE06, DD-PBE0, HISS, with the search for lower states, in our DFT code, 3 runs (155 atoms): 43 to 123 s each on one H100.", "HSE06 relaxation and single point, in our DFT code, 4 runs (155 atoms): 20 to 60 s each on one H100.", "r²SCAN force constants by finite differences, in our DFT code, 3 runs (154 to 155 atoms): 245 to 625 s each on 8 vCPUs (AMD EPYC 9755, Intel Xeon).", "the molecule O₂ in each method, in our DFT code (2 atoms): 270 s on 8 vCPUs (AMD EPYC).", "rough r²SCAN relaxations of a search, in our DFT code (154 atoms): 48 s on 8 vCPUs (AMD EPYC).", "single points in HSE06, DD-PBE0, HISS, with the search for lower states, in our DFT code (154 atoms): 46 s on one H200.", "HSE06 relaxation and single point, in our DFT code (154 atoms): 23 s on one H200.", "single points in r²SCAN, HSE06, DD-PBE0, HISS, with the search for lower states, in our DFT code (154 atoms): 112 s on one H200.", "single points in HSE06, with the search for lower states, in our DFT code (154 atoms): 38 s on one H200."]}